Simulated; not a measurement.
{"material": "amorphous Ge₃₅Sb₃₅Se₃₀", "family": "selector and phase-change alloys", "design": {"base": "Ge", "second": "Sb", "second_percent": 35, "third": "Se", "third_percent": 30, "fourth": null, "fourth_percent": 0}, "nominal_atomic_percent": {"Ge": 35.0, "Sb": 35.0, "Se": 30.0}, "method": "One cell of this glass, which learned potentials quenched from the melt and DFT then relaxed. One cell's values scatter about the glass's. The melts were cooled under a load, which was chosen to bring six trial glasses near their measured densities. So fast a quench leaves more disorder than a real glass has, and the composition may really crystallise or unmix. VASP then calculated the cells in r²SCAN+rVV10 at one k-point, without spin. A cell counts as relaxed if no force is over 0.15 eV/Å. A learned potential proposes how the ions follow a strain or a field, and directions in which it slides are pinned. That can leave one cell's modulus a fifth too high. The moduli are Voigt's averages, an upper bound. Neighbours are counted within 0.4 Å of the sum of their covalent radii but not across four-membered rings, and their means are over the atoms. The mean bond length averages each kind of bond's median. The formation energy is from the elements' crystals and molecules, whose runs had their own cutoff and k-meshes, with no correction. The electrons' responses are plain r²SCAN's. The spectrum is of independent electrons on a finer mesh, with the empty bands raised by HSE06's shift. Tauc's line is fitted where α is 100,000 to 400,000 per cm. The index is at 1550 nm, from that spectrum alone. The index leaves out the defects' absorption, below the Tauc gap or under 0.25 eV in r²SCAN. A nearly gapless cell's index can be a fifth from the others'.", "check_against_measurements": {"summary": "Against measurements on chalcogenide films and glasses, this method's mean error, and its root-mean-square error in a change, were: density 3% low and 4% (32 cases, and 1 with no value); Young's modulus 14% low and 20% (32 cases); index 7% high and 11% (18 cases); dielectric constant κ 4% high and 24% (8 cases, and 2 with no value); Tauc gap 22% low and 29% (27 cases). Over amorphous materials of all sorts, they were 1% high and 2% for 50 bond lengths, and 1% high and 13% for 53 coordination numbers. Between like materials the Tauc gap did no better than predicting no change. There were too few cases to judge dielectric constant κ. No formation energy or thermal conductivity was compared.", "properties": {"density": {"bar": "met", "least_change_taken_as_resolved": "10%"}, "Young's modulus": {"bar": "missed, with an error in a change of 20%, against a bar of 13% and 44% for predicting no change", "least_change_taken_as_resolved": "22%"}, "refractive index": {"bar": "missed, with an error in a change of 11%, against a bar of 3.5% and 22% for predicting no change", "least_change_taken_as_resolved": "13%"}, "mean bond length": {"bar": "missed, with an error in a change of 2.7% among films, against a bar of 2% and 22% for predicting no change", "least_change_taken_as_resolved": "4%"}, "mean coordination number": {"bar": "missed, with an error in a change of 13% (15% among films), against a bar of 10% and 69% for predicting no change", "least_change_taken_as_resolved": "17%"}}, "failed": {"Tauc gap, between like materials": "an error in a change of 29%, against a bar of 9% and 24% for predicting no change"}}, "atoms_in_the_cell": {"Ge": 34, "Sb": 34, "Se": 29}, "density_g_per_cm3": 5.425, "youngs_modulus_gpa": 39.604, "mean_coordination": 3.196, "mean_bond_length_angstrom": 2.63, "formation_energy_ev_per_atom": -0.006, "bulk_modulus_gpa": 29.51, "shear_modulus_gpa": 15.515, "failures": [], "structure_from_the_learned_potential": {"cubic_cell_side_angstrom": 13.957, "positions_angstrom": {"Ge": [[0.243, 2.596, 1.228], [5.367, 7.555, 8.546], [9.118, 7.036, 13.49], [5.602, 1.305, 7.116], [2.121, 1.789, 13.653], [2.178, 0.544, 5.837], [13.23, 6.732, 5.646], [3.341, 7.2, 1.882], [13.05, 5.135, 3.723], [7.283, 9.465, 11.188], [6.334, 0.269, 2.941], [9.314, 9.331, 12.519], [11.558, 13.48, 8.224], [11.577, 7.412, 9.636], [1.876, 8.088, 11.264], [8.664, 0.042, 7.335], [9.626, 0.745, 1.154], [4.122, 7.347, 10.677], [5.51, 12.464, 4.57], [5.696, 0.533, 13.416], [11.808, 13.651, 0.511], [1.713, 13.304, 13.802], [11.937, 3.708, 0.657], [11.273, 9.66, 10.893], [5.778, 6.564, 1.698], [4.354, 3.841, 9.233], [11.218, 6.489, 7.209], [0.958, 8.428, 4.852], [1.32, 2.32, 11.357], [13.465, 13.147, 12.657], [9.545, 3.221, 1.401], [8.155, 0.766, 13.163], [11.595, 8.438, 4.349], [0.774, 7.67, 13.632]], "Sb": [[8.911, 7.152, 5.99], [13.429, 10.49, 12.304], [4.539, 13.544, 11.169], [8.97, 5.124, 3.779], [6.996, 12.057, 10.593], [1.2, 12.482, 2.375], [7.398, 11.623, 7.756], [7.917, 8.141, 8.988], [11.012, 3.796, 7.174], [6.622, 6.005, 13.171], [0.209, 6.699, 9.638], [1.474, 3.978, 3.167], [4.951, 5.406, 7.054], [7.803, 5.464, 10.014], [9.954, 7.239, 2.113], [12.067, 9.933, 6.758], [11.168, 3.365, 4.333], [5.336, 8.563, 12.721], [9.9, 1.339, 9.366], [1.152, 5.457, 7.229], [4.547, 2.912, 13.917], [11.649, 3.373, 11.94], [13.738, 2.996, 7.717], [5.597, 8.849, 5.04], [1.983, 10.603, 6.071], [10.308, 5.819, 11.355], [10.39, 11.124, 8.807], [9.573, 10.891, 2.321], [3.727, 10.717, 3.727], [9.476, 13.241, 11.388], [13.526, 12.088, 5.451], [1.509, 10.595, 10.303], [7.845, 4.726, 7.192], [4.511, 2.648, 2.818]], "Se": [[3.152, 11.766, 12.585], [3.946, 5.009, 11.264], [12.437, 5.979, 1.476], [0.353, 2.175, 5.268], [11.927, 11.423, 1.345], [10.605, 13.538, 6.023], [13.544, 9.152, 3.03], [2.852, 7.009, 4.248], [2.826, 0.249, 3.42], [4.958, 12.927, 7.013], [7.355, 10.884, 4.865], [8.72, 3.097, 12.91], [2.102, 5.508, 0.737], [4.526, 9.488, 7.498], [8.92, 13.413, 3.033], [8.424, 11.043, 0.01], [13.88, 13.225, 7.806], [2.589, 2.16, 9.315], [7.537, 1.466, 5.794], [5.457, 12.826, 1.144], [6.197, 2.117, 9.304], [7.191, 8.259, 2.533], [2.431, 9.118, 0.817], [13.569, 0.683, 10.792], [0.131, 9.177, 8.316], [13.26, 0.592, 2.28], [0.155, 4.454, 11.467], [5.75, 4.869, 3.406], [3.842, 2.457, 6.087]]}}, "structure_relaxed_by_dft": {"cubic_cell_side_angstrom": 13.966, "positions_angstrom": {"Ge": [[0.177, 2.601, 1.235], [5.269, 7.596, 8.557], [9.304, 6.963, 13.512], [5.61, 1.357, 7.167], [2.073, 1.727, 13.72], [2.153, 0.509, 5.835], [13.183, 6.896, 5.584], [3.426, 6.984, 1.863], [12.98, 5.091, 3.841], [7.323, 9.43, 11.198], [6.413, 0.466, 2.91], [9.379, 9.259, 12.481], [11.55, 13.455, 8.231], [11.53, 7.363, 9.61], [1.871, 8.056, 11.376], [8.694, 0.037, 7.272], [9.635, 0.714, 1.138], [4.118, 7.373, 10.723], [5.513, 12.633, 4.542], [5.704, 0.469, 13.467], [11.785, 13.551, 0.504], [1.673, 13.239, 13.868], [11.898, 3.75, 0.598], [11.285, 9.624, 10.826], [5.838, 6.394, 1.725], [4.256, 3.823, 9.296], [11.206, 6.502, 7.174], [1.166, 8.419, 4.871], [1.247, 2.285, 11.422], [13.45, 13.092, 12.662], [9.607, 3.22, 1.509], [8.131, 0.816, 13.181], [11.881, 8.692, 4.176], [0.815, 7.628, 13.778]], "Sb": [[8.922, 7.378, 6.003], [13.445, 10.448, 12.217], [4.497, 13.473, 11.241], [9.012, 5.6, 3.674], [6.94, 12.019, 10.527], [1.019, 12.505, 2.476], [7.409, 11.581, 7.696], [7.864, 8.037, 9.022], [10.848, 3.814, 7.244], [6.699, 6.155, 13.157], [0.214, 6.847, 9.575], [1.404, 3.942, 3.238], [4.785, 5.408, 7.109], [7.653, 5.31, 9.878], [10.379, 7.607, 2.1], [11.984, 9.793, 6.7], [10.867, 3.504, 4.382], [5.346, 8.675, 12.76], [9.862, 1.314, 9.392], [1.113, 5.501, 7.209], [4.524, 2.835, 13.889], [11.645, 3.335, 11.877], [13.669, 3.098, 7.679], [5.591, 8.903, 4.898], [2.107, 10.66, 6.138], [10.208, 5.699, 11.226], [10.362, 11.088, 8.78], [9.714, 10.746, 2.356], [3.708, 10.838, 3.715], [9.371, 13.246, 11.394], [13.518, 11.964, 5.498], [1.62, 10.563, 10.314], [7.775, 4.883, 6.985], [4.399, 2.623, 2.766]], "Se": [[3.188, 11.685, 12.724], [3.88, 5.02, 11.308], [12.5, 5.972, 1.589], [0.322, 2.165, 5.261], [12.07, 11.341, 1.376], [10.688, 13.617, 5.992], [13.919, 9.233, 2.947], [3.131, 7.006, 4.261], [2.767, 0.229, 3.406], [5.033, 12.993, 7.081], [7.314, 10.978, 4.793], [8.61, 3.194, 13.089], [2.012, 5.427, 0.721], [4.542, 9.668, 7.683], [8.896, 13.317, 2.952], [8.649, 11.034, 13.935], [13.881, 13.136, 7.836], [2.508, 2.123, 9.375], [7.559, 1.587, 5.842], [5.462, 12.834, 1.23], [6.108, 2.086, 9.42], [6.855, 8.384, 2.506], [2.666, 8.983, 0.855], [13.562, 0.621, 10.805], [0.35, 9.213, 8.308], [13.147, 0.616, 2.317], [0.089, 4.429, 11.501], [6.1, 4.596, 3.316], [3.823, 2.433, 6.087]]}}, "run_times": ["melt and quench on a learned NEP in LAMMPS, and an anneal on PET-MAD-S 1.6, 6 runs (97 to 103 atoms): 729 to 1,339 s each on 4 vCPUs (AMD EPYC, Intel Xeon).", "r²SCAN+rVV10 relaxation in VASP, 6 runs (97 to 103 atoms): 430 to 926 s each on 16 vCPUs (AMD EPYC, Intel Xeon).", "r²SCAN response to a field in VASP, with no result, 3 runs: 71 to 5,952 s each on 16 vCPUs (AMD EPYC, Intel Xeon).", "r²SCAN+rVV10 elastic constants in VASP, 6 runs (97 to 103 atoms): 696 to 1,145 s each on 16 vCPUs (AMD EPYC, Intel Xeon).", "HSE06 levels in VASP, 4 runs (97 to 103 atoms): 114 to 230 s each on 16 vCPUs (AMD EPYC, Intel Xeon).", "r²SCAN optical spectrum in VASP, 4 runs (97 to 103 atoms): 300 to 530 s each on 16 vCPUs (AMD EPYC, Intel Xeon).", "r²SCAN response to a field in VASP (97 atoms): 3,789 s on 16 vCPUs (AMD EPYC).", "r²SCAN+rVV10 force constants in VASP (97 atoms): 367 s on 16 vCPUs (Intel Xeon)."]}